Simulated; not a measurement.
{"series": "Cd on Hf's site in different crystals", "what_changes": "the host, in order of its band gap", "about": "These values are gathered from the members' own records, and the series may have further members that aren't given here. A pair of members is compared in the methods that have both. The methods disagree on it if two put it in opposite orders, each by more than any stated margin, and it's otherwise too close to tell if one is within that margin. Signs are counted likewise. A percentage is null where the mean size is within the margin. Agreement between methods doesn't show that they're right.", "quantities": [{"quantity": "the donor level, at which it stops being positive, in eV below the conduction-band bottom", "methods_and_checks": ["Each member is one guest atom in a supercell at one k-point, corrected for the cell's size, and usually by a larger cell in r²SCAN, which in narrow gaps has four. With VASP its structures were searched for in PBEsol and relaxed in r²SCAN, with rVV10 where that is named. The hybrids HSE06 and DD-RSH-CAM, in our DFT code, start mainly from those and from each other's, and r²SCAN's levels are set against HSE06's band edges, so the three aren't independent. Spin–orbit coupling is left out. Where an element has several sites, members may be on different ones. A value that isn't settled is left out, and the members' own records have further doubts. On 104 measured levels r²SCAN was 14% of the gap off on average, which passed our mark. It missed on 3d metals on a site and in Ge. On 105 measured levels HSE06 was 13% of the gap off on average, which passed our mark. It missed on 3d metals on a site, on interstitials and in Ge. On 98 measured levels DD-RSH-CAM was 16% of the gap off on average, which passed our mark. It missed on 3d metals on a site, on interstitials, in Ge, on single acceptors, on interstitial hydrogen and on 3d metals. The tests of the method as it's run here weren't blind: the calculation, and our rules for which values count, were refined after results on those cases had been seen, though nothing was fitted to them. In earlier blind tests against measurement, all three passed our mark on hydrogen and missed it on single donors, and r²SCAN passed it on 3d metals and missed it on single acceptors. A level in the gap is never negative, so the tally of signs says nothing here."], "members": [{"member": "HfZrO4 (Cmmm)", "note": "It is (+1/−2) in HSE06. It is (+1/−1) in DD-RSH-CAM. None is counted, though there may be one, in r²SCAN.", "HSE06": 4.61, "DD-RSH-CAM": 5.05}, {"member": "HfZrO4 (P-1)", "note": "None is counted, though there may be one, in r²SCAN. It isn't settled in HSE06 and DD-RSH-CAM."}, {"member": "HfZrO4 (P2_1)", "note": "None is counted, though there may be one, in r²SCAN. It isn't settled in HSE06 and DD-RSH-CAM."}, {"member": "HfO2 (P2_1/c)", "note": "None is counted, though there may be one, in r²SCAN. It was also given starting structures that our other runs suggested, which other members may have lacked.", "HSE06": 4.72, "DD-RSH-CAM": 5.07}, {"member": "HfO2 (Pca2_1)", "note": "None is counted, though there may be one, in r²SCAN and DD-RSH-CAM. It isn't settled in HSE06."}, {"member": "HfO2 (P4_2/nmc)", "note": "None is counted, though there may be one, in each method."}, {"member": "HfSiO4 (I4_1/amd)", "note": "None is counted, though there may be one, in r²SCAN. It isn't settled in HSE06 and DD-RSH-CAM."}], "agreement": {"margin": 0.05, "DD-RSH-CAM against HSE06": {"on_each_member's_sign": {"agree": 2, "disagree": 0}, "on_each_pair's_order": {"agree": 0, "disagree": 0, "too_close_to_tell": 1}, "mean_difference": 0.395, "mean_absolute_difference_as_percent_of_the_mean_size": 8.5, "mean_absolute_difference_in_changes_between_members_as_percent_of_their_mean_size": 81.8}}}, {"quantity": "the acceptor level, at which it turns negative, in eV above the valence-band top", "methods_and_checks": ["Each member is one guest atom in a supercell at one k-point, corrected for the cell's size, and usually by a larger cell in r²SCAN, which in narrow gaps has four. With VASP its structures were searched for in PBEsol and relaxed in r²SCAN, with rVV10 where that is named. The hybrids HSE06 and DD-RSH-CAM, in our DFT code, start mainly from those and from each other's, and r²SCAN's levels are set against HSE06's band edges, so the three aren't independent. Spin–orbit coupling is left out. Where an element has several sites, members may be on different ones. A value that isn't settled is left out, and the members' own records have further doubts. On 104 measured levels r²SCAN was 14% of the gap off on average, which passed our mark. It missed on 3d metals on a site and in Ge. On 105 measured levels HSE06 was 13% of the gap off on average, which passed our mark. It missed on 3d metals on a site, on interstitials and in Ge. On 98 measured levels DD-RSH-CAM was 16% of the gap off on average, which passed our mark. It missed on 3d metals on a site, on interstitials, in Ge, on single acceptors, on interstitial hydrogen and on 3d metals. The tests of the method as it's run here weren't blind: the calculation, and our rules for which values count, were refined after results on those cases had been seen, though nothing was fitted to them. In earlier blind tests against measurement, all three passed our mark on hydrogen and missed it on single donors, and r²SCAN passed it on 3d metals and missed it on single acceptors. A level in the gap is never negative, so the tally of signs says nothing here."], "members": [{"member": "HfZrO4 (Cmmm)", "note": "It is (+1/−2) in HSE06. It is (+1/−1) in DD-RSH-CAM. It isn't settled in r²SCAN.", "HSE06": 0.75, "DD-RSH-CAM": 1.48}, {"member": "HfZrO4 (P-1)", "note": "It is (0/−2) in HSE06 and DD-RSH-CAM. It rests on a trapped carrier's orbital in r²SCAN.", "r²SCAN": 1.11, "HSE06": 1.33, "DD-RSH-CAM": 2.04}, {"member": "HfZrO4 (P2_1)", "note": "It is (0/−2) in HSE06 and DD-RSH-CAM.", "r²SCAN": 0.95, "HSE06": 1.18, "DD-RSH-CAM": 1.88}, {"member": "HfO2 (P2_1/c)", "note": "It is (0/−2) in HSE06 and DD-RSH-CAM. It isn't settled in r²SCAN. It was also given starting structures that our other runs suggested, which other members may have lacked.", "HSE06": 1.22, "DD-RSH-CAM": 1.95}, {"member": "HfO2 (Pca2_1)", "note": "It is (0/−2) in HSE06 and DD-RSH-CAM. It isn't settled in r²SCAN.", "HSE06": 1.18, "DD-RSH-CAM": 1.88}, {"member": "HfO2 (P4_2/nmc)", "note": "It is (0/−2) in each method.", "r²SCAN": 1.42, "HSE06": 1.57, "DD-RSH-CAM": 2.22}, {"member": "HfSiO4 (I4_1/amd)", "note": "It is (0/−2) in HSE06. It isn't settled in r²SCAN.", "HSE06": 1.01, "DD-RSH-CAM": 1.98}], "agreement": {"margin": 0.05, "all methods": {"on_each_member's_sign": {"agree": 7, "disagree": 0}, "on_each_pair's_order": {"agree": 15, "disagree": 2, "too_close_to_tell": 4}}, "DD-RSH-CAM against HSE06": {"on_each_member's_sign": {"agree": 7, "disagree": 0}, "on_each_pair's_order": {"agree": 15, "disagree": 2, "too_close_to_tell": 4}, "mean_difference": 0.741, "mean_absolute_difference_as_percent_of_the_mean_size": 63.0, "mean_absolute_difference_in_changes_between_members_as_percent_of_their_mean_size": 33.4}, "r²SCAN against HSE06": {"on_each_member's_sign": {"agree": 3, "disagree": 0}, "on_each_pair's_order": {"agree": 3, "disagree": 0}, "mean_difference": -0.2, "mean_absolute_difference_as_percent_of_the_mean_size": 14.7, "mean_absolute_difference_in_changes_between_members_as_percent_of_their_mean_size": 20.5}}}, {"quantity": "formation energy from the elements at 0 K, with the Fermi level in mid-gap, in eV", "methods_and_checks": ["The guest comes from its element at 0 K, and any atom that it replaces returns to its own, so no compound limits their chemical potentials. The Fermi level is in the middle of HSE06's gap, and each method has its own lowest charge there. The elements have r²SCAN's structures and magnetic orders in each method, but for weak moments and moves worth under 0.05 eV, and any change that r²SCAN found in a larger supercell is added in each. Unless it's noted otherwise, the r²SCAN and rev-vdW-DF2 values are VASP's, shifted by our DFT code's difference from it on single points in r²SCAN. The HSE06 value comes from the same code and supercells as its levels, with no dispersion forces. The rev-vdW-DF2 value comes from single points in VASP on r²SCAN's structures and spins, at each charge within 0.5 eV of the lowest in r²SCAN. HSE06's and rev-vdW-DF2's formation energies haven't been checked against measurements."], "members": [{"member": "HfZrO4 (Cmmm)", "note": "HSE06's value rests on elemental Hf, and a hybrid is poorly suited to a metal with partly filled d bands. The shift of VASP's values is 0.23 eV downwards.", "r²SCAN": 7.77, "HSE06": 7.86, "rev-vdW-DF2": 7.48}, {"member": "HfZrO4 (P-1)", "note": "HSE06's value rests on elemental Hf, and a hybrid is poorly suited to a metal with partly filled d bands. The shift of VASP's values is 0.27 eV downwards.", "r²SCAN": 8.27, "HSE06": 8.42, "rev-vdW-DF2": 7.98}, {"member": "HfZrO4 (P2_1)", "note": "HSE06's value rests on elemental Hf, and a hybrid is poorly suited to a metal with partly filled d bands. The shift of VASP's values is 0.27 eV downwards.", "r²SCAN": 7.7, "HSE06": 7.85, "rev-vdW-DF2": 7.42}, {"member": "HfO2 (P2_1/c)", "note": "HSE06's value rests on elemental Hf, and a hybrid is poorly suited to a metal with partly filled d bands. It was also given starting structures that our other runs suggested, which other members may have lacked.", "r²SCAN": 8.02, "HSE06": 8.26, "rev-vdW-DF2": 7.82}, {"member": "HfO2 (Pca2_1)", "note": "HSE06's value rests on elemental Hf, and a hybrid is poorly suited to a metal with partly filled d bands.", "r²SCAN": 7.38, "HSE06": 7.65, "rev-vdW-DF2": 7.21}, {"member": "HfSiO4 (I4_1/amd)", "note": "HSE06's value rests on elemental Hf, and a hybrid is poorly suited to a metal with partly filled d bands. The shift of VASP's values is 0.21 eV downwards.", "r²SCAN": 7.87, "HSE06": 8.05, "rev-vdW-DF2": 7.85}], "agreement": {"margin": 0.1, "all methods": {"on_each_member's_sign": {"agree": 6, "disagree": 0}, "on_each_pair's_order": {"agree": 12, "disagree": 0, "too_close_to_tell": 3}}, "HSE06 against r²SCAN": {"on_each_member's_sign": {"agree": 6, "disagree": 0}, "on_each_pair's_order": {"agree": 13, "disagree": 0, "too_close_to_tell": 2}, "mean_difference": 0.18, "mean_absolute_difference_as_percent_of_the_mean_size": 2.3, "mean_absolute_difference_in_changes_between_members_as_percent_of_their_mean_size": 21.8}, "rev-vdW-DF2 against r²SCAN": {"on_each_member's_sign": {"agree": 6, "disagree": 0}, "on_each_pair's_order": {"agree": 12, "disagree": 0, "too_close_to_tell": 3}, "mean_difference": -0.208, "mean_absolute_difference_as_percent_of_the_mean_size": 2.7, "mean_absolute_difference_in_changes_between_members_as_percent_of_their_mean_size": 32.5}}}]}